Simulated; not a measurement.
{"material": "amorphous TeO₂", "nominal_atomic_percent": {"O": 66.67, "Te": 33.33}, "how_its_cells_were_made": "The learned potential PET-MAD-S 1.6 cooled 6 melts of about 99 atoms (starting temperature 2700 to 2900 K) at 60 to 64 K/ps, with its pressure corrected to DFT's, to 45% of their starting temperature, and then to 300 K in a few ps. VASP, in r²SCAN+rVV10 without spin, then relaxed each glass's atoms and volume at 0 K. Springs kept the hot anions from pairing. So fast a quench leaves more disorder than a real glass has, and the composition may really crystallise or unmix.", "cells": 6, "density": {"method": "The volume that VASP's r²SCAN+rVV10 gave after the learned potential's quench.", "known_error": "It was 4% from the measured density (root mean square) in 45 oxide glasses and dense films.", "g_per_cm3": 5.61}, "thermal_conductivity": {"method": "Calculated by the harmonic theory of Allen and Feldman, in r²SCAN+rVV10 without spin, by our plane-wave PAW DFT code. That relaxed each cell's atoms again at its volume, to 0.003 eV/Å, and found its force constants by perturbation theory, at 500 eV and Γ. They were interpolated to 4×4×4 wavevectors, with the long-ranged forces of the Born charges. A mode's diffusivity sums its couplings to the others by the heat flux, and we gave that sum's delta function a Gaussian's standard deviation of 0.88 to 0.9 meV, which is four spacings of the lower half of the modes. The modes have Bose–Einstein statistics, and the structure is frozen at every temperature. Anharmonicity, the long free paths of sound waves, any electrons' heat and a film's interfaces are left out.", "known_error": "It usually reads low, and it failed its check on films. For about 55 bulk oxide glasses at room temperature, it gave a median 0.8 of the measured value, and 0.65 to 1.1 for eight in ten. About a quarter of those were measured as diffusivities, which we multiplied by our own heat capacities. For 19 oxide and nitride films the median was 0.8 too, but that range was 0.5 to 1.6, and it predicted the changes between one laboratory's films no better than assuming none. In–Zn and In–Ga–Zn oxides read 0.45 to 0.75, and no oxide of Hf or Zr could be checked. Other temperatures are nearly unchecked, and the cold values can be much lower still, as Si₃N₄'s was at 100 K.", "numerical_tests": "In tests on three to fourteen oxide cells each, other k-points, a higher cutoff or HSE06 moved the value at 300 K by under 2%. Twice the atoms moved Al₂O₃'s by 2%, and SiO₂'s by −1 ± 8%. VASP's force constants, with our own sum, agreed within 3% in two cells.", "cautions": ["Some of these results are doubtful; see the notes after them."], "at_300_k_w_per_m_k": 0.529, "its_standard_error_over_the_cells": 0.007, "by_cell_at_300_k_w_per_m_k": {"1": 0.513, "2": 0.543, "3": 0.532, "4": 0.554, "5": 0.523, "6": 0.511}, "thermal_diffusivity_at_300_k_mm2_per_s": 0.254, "by_temperature_w_per_m_k": {"100 K": 0.31, "150 K": 0.395, "200 K": 0.455, "250 K": 0.498, "300 K": 0.529, "400 K": 0.569, "500 K": 0.591, "600 K": 0.605}, "notes_on_the_results": {"cautions": ["In cells 2 and 4, some interpolated modes away from Γ are imaginary, and are left out."]}}, "minimum_thermal_conductivity": {"method": "Cahill and Pohl's formula, for comparison, with the speeds of sound from Voigt's averages of VASP's r²SCAN+rVV10 elastic constants. For those a learned potential proposed how the ions follow a strain.", "known_error": "For about 75 oxides and nitrides, the value at 300 K was a median 1.0 times the measured one, and 0.7 to 1.6 for eight in ten. Such cells' Young's moduli average about a fifth under the measured ones, so the speeds are probably a tenth low.", "longitudinal_and_transverse_speeds_km_per_s": [3.15, 1.77], "at_300_k_w_per_m_k": 0.57, "at_high_temperature_w_per_m_k": 0.59}, "thermodynamics": {"method": "Our harmonic sums over the same r²SCAN+rVV10 modes of our DFT code, at constant volume.", "known_error": "They weren't checked against measurements. They leave out anharmonicity, expansion, the glass transition and the configurational entropy.", "heat_capacity_j_per_g_k": {"100 K": 0.186, "150 K": 0.255, "200 K": 0.306, "250 K": 0.343, "300 K": 0.37, "400 K": 0.405, "500 K": 0.425, "600 K": 0.437}, "vibrational_entropy_at_300_k_j_per_k_and_mole_of_atoms": 24.5, "zero_point_energy_mev_per_atom": 60.4}, "vibrations": {"method": "Our sums over the same harmonic r²SCAN+rVV10 modes and Allen–Feldman diffusivities of our DFT code, with the cells pooled. A participation ratio is 1 where all atoms share a mode's energy equally.", "known_error": "They weren't checked against measurements. In four cells of various glasses, VASP's wavenumbers agreed within about 5 cm⁻¹ (root mean square). So small a cell describes the lowest band poorly, and overstates a localised mode's participation ratio.", "columns": ["per cent of the modes", "their mean diffusivity in mm²/s", "per cent of the conductivity at 300 K", "their mean participation ratio at Γ", "per cent of the infrared intensity at Γ, by the Born charges of every cell"], "by_wavenumber_per_cm": {"0 to 50": [5.1, 0.521, 13.2, 0.31, 0.6], "50 to 100": [11.3, 0.334, 18.6, 0.32, 1.9], "100 to 150": [10.7, 0.261, 13.5, 0.38, 3.8], "150 to 200": [10.6, 0.228, 11.3, 0.4, 5.1], "200 to 250": [9.0, 0.216, 8.8, 0.38, 7.2], "250 to 300": [8.4, 0.233, 8.4, 0.33, 11.4], "300 to 350": [6.6, 0.228, 6.1, 0.3, 8.7], "350 to 400": [5.9, 0.203, 4.6, 0.24, 6.4], "400 to 450": [4.9, 0.17, 2.9, 0.16, 5.3], "450 to 500": [3.8, 0.137, 1.7, 0.13, 4.6], "500 to 550": [2.6, 0.114, 0.9, 0.1, 5.6], "550 to 600": [3.9, 0.178, 1.9, 0.15, 14.0], "600 to 650": [5.1, 0.214, 2.7, 0.2, 13.1], "650 to 700": [3.4, 0.272, 2.1, 0.21, 6.0], "700 to 750": [3.9, 0.261, 2.0, 0.2, 3.3], "750 to 800": [4.0, 0.168, 1.2, 0.14, 2.6], "800 to 850": [0.9, 0.067, 0.1, 0.06, 0.5]}}, "dielectric_response": {"method": "Perturbation theory in r²SCAN+rVV10 by our DFT code, on a shifted 2×2×2 mesh, with the ions' part from the harmonic modes at Γ. One soft mode can dominate that part in a cell, so these are medians over every cell.", "known_error": "These weren't themselves checked against measurements. In 356 oxide cells both constants were a median 2% above those of a method in VASP, whose static constant erred by about 25% against measured oxides. That one was 1.6 to 1.8 times too high for five of nine films with much La or Zr, and only 0.4 to 0.6 of the four highest measured constants, those of Nb₂O₅, SrTa₂O₆, LaLuO₃ and a bismuth borate.", "electronic_dielectric_constant": 4.76, "static_dielectric_constant": 26.4, "mean_born_charges_e": {"O": -2.26, "Te": 4.52}}, "run_times": ["r²SCAN+rVV10 relaxation, perturbation theory with a field and Allen–Feldman sums in our DFT code, 6 runs (99 atoms): 678 to 866 s each on 16 vCPUs (AMD EPYC)."]}